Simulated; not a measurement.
{"formula": "YMgCu4", "space_group": "F-43m", "property": "phonon spectrum", "method": {"name": "harmonic phonons by finite displacements in r²SCAN", "program": "The DFT code for the forces and phonopy 4.13 for the interpolation, with our own scripts for the force constants and sums", "known_error": "In our tests on crystals that r²SCAN makes metals without moments, the entropy at 298 K was typically 2% from the measured one and at worst 13% too low (13 crystals), the highest optical frequency at Γ, without any longitudinal shift, typically 4% and at worst 14% (14), and the zone's boundary wasn't tested."}, "notes": ["The force constants are from frozen waves at 6 distinct wavevectors, on a superlattice that is at least 14 Å across.", "The electrons are smeared by 0.15 eV, which weakens any anomaly that comes from the Fermi surface.", "The sums over the modes are given whether or not the crystal survives to each temperature, and leave out anharmonicity, thermal expansion and the electrons' part.", "The k-points can move a metal's low modes far: in our tests a denser mesh raised one by half in one metal, and made a large imaginary one real in another.", "An instability that the Fermi surface causes between the calculated wavevectors could be missed, as could a weak one to a uniform strain.", "The Debye temperature is that of a Debye spectrum with the same mean frequency, and can lie far from the usual one, which rests on the sound waves.", "The dispersion's lines are in the reciprocal axes of the conventional cell, and run from Γ up to the wave that doubles the primitive cell. A point with * is interpolated, which is least sure for the lowest branches, and can make a real mode imaginary."], "values": {"has_imaginary_modes": false, "highest_frequency_cm-1": 256, "optical_frequencies_at_gamma_cm-1": [126, 126, 126, 129, 129, 129, 159, 159, 198, 198, 198, 239, 239, 239, 256], "frequencies_at_zone_boundary_cm-1": {"L": [83, 83, 99, 99, 126, 128, 140, 140, 151, 161, 161, 179, 179, 181, 234, 241, 245, 245], "X": [95, 95, 109, 109, 127, 132, 141, 149, 149, 158, 158, 158, 169, 210, 214, 235, 247, 247]}, "dispersion_cm-1": {"(ζ, 0, 0)": {"ζ = 0": [0, 0, 0, 126, 126, 126, 129, 129, 129, 159, 159, 198, 198, 198, 239, 239, 239, 256], "ζ = 1/4*": [33, 33, 54, 126, 126, 127, 130, 130, 131, 157, 161, 193, 193, 197, 237, 241, 241, 253], "ζ = 1/2": [62, 62, 102, 121, 121, 126, 135, 135, 136, 152, 168, 181, 181, 196, 232, 244, 244, 246], "ζ = 3/4*": [84, 84, 114, 114, 128, 131, 140, 142, 142, 145, 168, 168, 172, 201, 224, 238, 246, 246], "ζ = 1": [95, 95, 109, 109, 127, 132, 141, 149, 149, 158, 158, 158, 169, 210, 214, 235, 247, 247]}, "(ζ, ζ, 0)": {"ζ = 0": [0, 0, 0, 126, 126, 126, 129, 129, 129, 159, 159, 198, 198, 198, 239, 239, 239, 256], "ζ = 1/4*": [37, 46, 78, 123, 124, 127, 129, 130, 139, 157, 161, 188, 192, 193, 237, 241, 243, 251], "ζ = 1/2": [71, 84, 113, 114, 121, 126, 128, 139, 147, 155, 164, 179, 180, 190, 232, 238, 245, 247], "ζ = 3/4*": [95, 97, 105, 112, 120, 128, 132, 138, 152, 159, 163, 166, 176, 204, 222, 233, 246, 248], "ζ = 1": [95, 95, 109, 109, 127, 132, 141, 149, 149, 158, 158, 158, 169, 210, 214, 235, 247, 247]}, "(ζ, ζ, ζ)": {"ζ = 0": [0, 0, 0, 126, 126, 126, 129, 129, 129, 159, 159, 198, 198, 198, 239, 239, 239, 256], "ζ = 1/8*": [25, 25, 50, 125, 125, 128, 129, 129, 132, 159, 159, 195, 195, 195, 239, 240, 240, 254], "ζ = 1/4*": [48, 48, 94, 119, 119, 127, 133, 133, 140, 160, 160, 188, 189, 189, 237, 242, 242, 249], "ζ = 3/8*": [69, 69, 109, 109, 122, 127, 137, 137, 145, 161, 161, 182, 182, 184, 235, 243, 244, 244], "ζ = 1/2": [83, 83, 99, 99, 126, 128, 140, 140, 151, 161, 161, 179, 179, 181, 234, 241, 245, 245]}}, "density_of_states": {"bin_width_cm-1": 20, "percent_of_modes": [0, 0, 1, 3, 7, 11, 21, 12, 14, 7, 2, 9, 13]}, "mean_frequency_cm-1": 159, "mean_frequency_by_element_cm-1": {"Y": 138, "Mg": 223, "Cu": 149}, "debye_temperature_of_the_mean_frequency_K": 306, "widest_gap_cm-1": 0, "zero_point_energy_meV_per_atom": 29.6, "vibrational_free_energy_meV_per_atom": {"50 K": 29, "100 K": 26, "200 K": 7, "298 K": -23, "600 K": -158, "1000 K": -396}, "vibrational_entropy_J_per_K_mol_atoms": {"50 K": 2.8, "100 K": 10.9, "200 K": 24.5, "298 K": 33.7, "600 K": 50.7, "1000 K": 63.3}, "isochoric_heat_capacity_J_per_K_mol_atoms": {"50 K": 6.9, "100 K": 16.3, "200 K": 22.2, "298 K": 23.6, "600 K": 24.6, "1000 K": 24.8}, "isochoric_specific_heat_at_298_K_J_per_g_K": 0.386, "mean_on_site_force_constant_N_per_m": {"Y": 115, "Mg": 74, "Cu": 90}, "rms_displacement_along_one_axis_at_298_K_Å": {"Y": 0.085, "Mg": 0.097, "Cu": 0.088}, "rms_displacement_along_one_axis_at_0_K_Å": {"Y": 0.04, "Mg": 0.058, "Cu": 0.045}}, "structure": {"cell": {"a": 7.169}, "sites": [["Y", "4a", 0, 0, 0], ["Mg", "4c", 0.25, 0.25, 0.25], ["Cu", "16e", 0.6236, 0.6236, 0.6236]], "relaxed_in": "r²SCAN", "starting_structure": "a calculated one from the Materials Project"}, "ground_state": {"method": "r²SCAN", "program": "dft", "energy_above_hull_meV_per_atom": 0, "magnetic_order": "none"}, "notes_on_the_results": {"notes": ["The zone's boundary is listed only where a wave doubles the cell. The softest mode there has 66% of its kinetic energy on Cu and 31% on Y, and moves the atoms mostly across the wavevector. Y moves furthest.", "The spectrum has no gap wider than 6 cm⁻¹."]}, "run_times": {"this_property": ["r²SCAN single point (6 atoms, 1,024 k-points): 12 s on 4 vCPUs (AMD EPYC).", "r²SCAN single point, 24 runs: from 17 s (6 atoms, 1,024 k-points) to 1.7 min (24 atoms, 256 k-points) on 16 vCPUs, summing to 22 min.", "phonopy, phonon spectrum and thermal properties from given force constants (6 atoms): 1 s on 4 vCPUs (AMD EPYC).", "phonopy, phonon density of states from given force constants (6 atoms): 2 s on 4 vCPUs (AMD EPYC).", "phonopy, phonon dispersion from given force constants (6 atoms): 1 s on 4 vCPUs (AMD EPYC).", "Together these used 5.9 vCPU-hours."]}}